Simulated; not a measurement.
{"formula": "SrDy2S4", "space_group": "Pnma", "property": "electronic permittivity and Born charges", "method": {"name": "HSE06 perturbation theory, with the ions held, on the structure from r²SCAN", "program": "our DFT code", "known_error": "In our tests of HSE06 on 19 crystals without moments, the electronic permittivity was typically 2% from the measured one, and at worst 35% too low, but no tested crystal had 4f in the core."}, "notes": ["The indices and the reflectance, at normal incidence, hold well below the gap and above the vibrations, and the polarisability is by Clausius and Mossotti's relation. A single permittivity is a mean over directions, and the single index and the reflectance follow from the mean electronic permittivity. The principal indices are listed lowest first, and the birefringence is their spread.", "Tensors have x along a and y in the plane of a and b, and a Born tensor is that of the atom at its site's listed position, with a row for each direction of the field. An element's sites are numbered in the structure's order.", "The structure's stability wasn't tested in HSE06.", "The remaining notes are on the crystal's structure and ground state.", "Dy is calculated as trivalent, with its 4f electrons held in the core, so their moment and levels are left out. Its PAW file is pslibrary's, regenerated with an added f projector that was set by agreement with VASP.", "The gap in r²SCAN is usually too narrow, but the 4f levels that are left out, above all Pr's and Tb's, can really lie inside a wide gap, and make the real one narrower still."], "caution": "Some of these results are doubtful; see the notes after them.", "values": {"electronic_permittivity": 5.31, "refractive_index": 2.31, "principal_refractive_indices": [2.264, 2.318, 2.333], "birefringence": 0.069, "reflectance_below_the_gap": 0.156, "electronic_polarisability_Å3_per_formula_unit": 24.2, "electronic_permittivity_tensor": [[5.13, 0, 0], [0, 5.44, 0], [0, 0, 5.37]], "born_charges_e": [{"site": "Sr", "mean": 2.62, "tensor": [[2.83, 0, 0.02], [0, 2.41, 0], [0.11, 0, 2.62]]}, {"site": "Dy1", "mean": 3.86, "tensor": [[3.28, 0, -0.21], [0, 4.11, 0], [-0.07, 0, 4.19]]}, {"site": "Dy2", "mean": 3.77, "tensor": [[3.39, 0, -0.39], [0, 4.3, 0], [-0.27, 0, 3.63]]}, {"site": "S1", "mean": -2.52, "tensor": [[-2.31, 0, -0.08], [0, -2.76, 0], [0.07, 0, -2.47]]}, {"site": "S2", "mean": -2.58, "tensor": [[-2.93, 0, -0.09], [0, -2.75, 0], [-0.1, 0, -2.05]]}, {"site": "S3", "mean": -2.54, "tensor": [[-2.26, 0, 0.08], [0, -2.75, 0], [-0.03, 0, -2.61]]}, {"site": "S4", "mean": -2.62, "tensor": [[-1.99, 0, 0.48], [0, -2.55, 0], [0.6, 0, -3.3]]}]}, "structure": {"cell": {"a": 12.018, "b": 3.986, "c": 14.331}, "sites": [["Sr", "4c", 0.2421, 0.25, 0.1619], ["Dy", "4c", 0.0674, 0.25, 0.3897], ["Dy", "4c", 0.0813, 0.25, 0.8992], ["S", "4c", 0.0859, 0.25, 0.5783], ["S", "4c", 0.2929, 0.25, 0.8259], ["S", "4c", 0.3704, 0.25, 0.5272], ["S", "4c", 0.4767, 0.25, 0.284]], "relaxed_in": "r²SCAN", "starting_structure": "a calculated one from the Materials Project"}, "ground_state": {"method": "r²SCAN", "program": "our DFT code", "energy_above_hull_meV_per_atom": 0, "magnetic_order_without_4f_moments": "none"}, "notes_on_the_results": {"notes": ["The field's k-mesh was a little too coarse. So HSE06's response is corrected by two thirds of the change that r²SCAN shows from that mesh to a converged one, since HSE06's electronic permittivity changed by about that share in our tests. Uncorrected, the mean electronic permittivity is 5.22."]}, "run_times": {"this_property": ["Our DFT code, HSE06 single point (28 atoms, 8 k-points): 3.9 min on 16 vCPUs (Intel Xeon).", "Our DFT code, HSE06 DFPT permittivity and Born charges with their ground state (28 atoms, 8 k-points): 27 min on 32 vCPUs (Intel Xeon).", "Our DFT code, r²SCAN DFPT permittivity and Born charges with their ground state, 2 runs (28 atoms): 2.8 min (8 k-points) and 12 min (24 k-points, 160-point k-mesh for the field's response in a reduced basis) on 16 vCPUs.", "Together these used 19 vCPU-hours."]}}